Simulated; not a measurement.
{"material": "amorphous SiO₂/largely crystalline HfO₂ with an oxide layer of 50% Po and 50% Zr", "family": "dipole layers between amorphous silica and largely crystalline hafnia", "design": {"dopant": "Zr", "codopant": "Po", "share": 50}, "added_cations_1e14_per_cm2": {"Po": 3.63, "Zr": 3.63}, "method": "Learned potentials made this structure. NEP89 quenched the two films, and PET-MAD relaxed them, and then, with every mass set to 25 u, melted the middle of the stack at 5000 K, held it at 3200 K for 4.5 ps, cooled it to 1400 K in 9 ps and then to 100 K, and relaxed it. r²SCAN at 500 eV (PAW, Γ point, dipole correction) then relaxed it for up to 12 steps, towards 0.12 eV/Å. Atoms tagged 0 stayed where the potentials put them, and those tagged 2 moved as one body. The undoped stacks' and crystalline oxides' values were calculated beforehand in the DFT code, with the same PAW files. A threshold shift is the vacuum step of a blank, which is the same stack with a layer of HfO₂, less this stack's.", "check_against_measurements": "This method missed its check: for six elements, differences between mean shifts were 0.32 V off, where 0.25 was allowed and predicting no change gives 0.44. That supports a large change's direction, and not its size. The other quantities are unchecked. No measured shift was compared for Po. No measured shift was compared for Zr.", "limits": "There is no silicon channel, gate metal or fixed charge, and the layer was put at the interface by hand. The potentials have no explicit long-range electrostatics. PET-MAD's energies favour large dipoles more than r²SCAN's do, so it probably exaggerates differences between layers. The slab's free faces can set its gap. The melt's height is fixed by an assumed volume for each oxide, which the added thickness mostly repeats.", "note": "This is one small glass. Its step scatters from glass to glass by 0.6 to 1.2 V, depending on the layer, so only the mean of many is a prediction. A state's shares are as the DFT code divides it among the atoms, and another division would give other shares.", "zero_of_the_shifts": "The blank only adds HfO₂ to HfO₂, which should shift nothing, yet its vacuum step lies 0.26 ± 0.05 V from that of the stack with no layer, for an unknown cause. So the zero of these shifts is unsure by about that much, and those from the blank were mostly more negative than the measured ones.", "threshold_shift_of_all_cells_V": {"mean": -0.656, "standard_error": 0.065, "cells": 125, "mean_from_the_stack_with_no_layer": -0.385}, "r2SCAN": {"vacuum_step_hafnia_less_silica_eV": -0.848, "slab_gap_eV": 3.075, "highest_filled_state_shares": {"O": 0.95, "Si": 0.0, "Hf": 0.05, "Zr": 0.0, "Po": 0.0}, "lowest_empty_state_shares": {"O": 0.49, "Si": 0.03, "Hf": 0.02, "Zr": 0.03, "Po": 0.42}, "threshold_shift_V": -0.711, "largest_force_left_eV_per_angstrom": 0.087, "dopants": {"Po": {"effective_coordination_number": 3.73, "oxygen_bond_angstrom": 2.075, "share_of_its_oxygens_on_Si": 0.44, "share_of_its_oxygens_on_Hf": 0.5}, "Zr": {"effective_coordination_number": 5.55, "oxygen_bond_angstrom": 2.096, "share_of_its_oxygens_on_Si": 0.33, "share_of_its_oxygens_on_Hf": 0.62}}, "Si_O_Si_bridges": 41, "oxygens_on_one_Si": 14, "O_O_bonds": 0}, "structure_from_the_learned_potentials": {"cell_angstrom": [10.5, 10.5, 29.0], "elements": "O O Si O O O O Si Si O O Si O O O Si O O Si Si Si O O Si O O O Si O O Si Si O O O O O Si Si O O O Si Si O O Si O O Si O O O O O O O O O Si O Si Si O O O O Si Si O O Si O Hf O Hf O Hf Hf O O Hf Hf O O O O Hf O O O O O O O Hf O Hf O Hf O Hf O O Hf O O Hf O O O Hf O Hf O O O O O Hf O O O Hf O O O O Hf Hf O Hf Hf Hf O O O Hf O O O O O Hf O Zr O O O O Zr O Zr Po O O O Po O O O O Zr O O O Po Po", "tags": "011101000101001110010010000011001100010010101110111010100001101011110111112211121121222211222112111112122111222222221111121112121221121222211222111111111111111111111111", "positions_angstrom": [[2.293, 9.936, 7.022], [7.658, 0.109, 9.914], [5.906, 7.772, 11.871], [2.538, 5.653, 10.581], [10.026, 10.475, 7.227], [7.757, 5.629, 10.324], [7.614, 9.796, 5.918], [3.198, 8.731, 6.428], [0.568, 2.601, 8.495], [3.301, 0.516, 12.178], [9.346, 1.275, 5.13], [4.721, 10.418, 11.804], [1.461, 1.271, 8.503], [9.196, 4.045, 5.262], [4.354, 5.062, 13.359], [6.855, 6.65, 9.45], [8.196, 2.032, 11.707], [6.15, 9.936, 8.074], [1.002, 10.329, 7.922], [10.081, 3.503, 15.018], [3.392, 6.002, 7.304], [3.493, 7.612, 7.581], [6.341, 6.768, 13.047], [0.441, 7.893, 5.628], [5.853, 1.203, 6.112], [0.282, 7.858, 7.269], [1.754, 5.787, 7.37], [6.083, 5.442, 6.57], [6.028, 3.178, 12.641], [4.994, 0.235, 10.236], [0.398, 6.431, 8.079], [9.341, 2.633, 6.051], [7.764, 7.998, 9.186], [4.01, 3.664, 10.836], [2.081, 8.043, 5.356], [0.166, 2.857, 6.953], [4.703, 9.292, 5.946], [3.031, 4.37, 9.69], [6.062, 10.117, 6.458], [10.09, 9.16, 5.046], [0.343, 6.161, 12.288], [6.029, 2.026, 8.573], [1.246, 6.512, 10.973], [9.2, 10.286, 5.822], [1.038, 9.548, 9.349], [1.64, 3.642, 9.215], [0.685, 9.271, 10.882], [9.614, 5.577, 7.484], [9.602, 8.963, 10.841], [4.47, 3.693, 12.428], [9.727, 2.347, 9.392], [6.267, 6.156, 8.012], [10.065, 10.258, 17.037], [4.55, 5.86, 6.103], [0.838, 10.16, 12.252], [10.116, 6.56, 5.116], [7.469, 5.895, 5.796], [5.995, 3.833, 6.573], [8.076, 2.392, 7.031], [6.219, 0.528, 9.244], [7.248, 8.674, 11.659], [9.087, 5.544, 5.907], [8.082, 9.092, 10.345], [3.85, 4.76, 8.274], [1.672, 8.033, 11.276], [9.03, 4.06, 13.895], [5.594, 7.048, 10.435], [9.559, 2.559, 10.996], [6.465, 2.39, 7.056], [0.42, 2.071, 11.683], [0.293, 6.524, 9.652], [7.009, 1.822, 12.82], [4.912, 3.999, 15.716], [7.94, 0.616, 19.831], [4.649, 0.604, 21.944], [8.141, 1.866, 23.523], [0.746, 7.481, 18.021], [1.017, 6.175, 19.815], [2.885, 3.421, 18.669], [6.387, 3.017, 23.952], [2.058, 10.474, 18.0], [6.379, 8.193, 17.579], [9.887, 4.452, 22.421], [0.743, 2.146, 18.508], [4.648, 5.854, 21.939], [9.894, 0.576, 23.897], [1.137, 0.61, 21.94], [4.643, 7.114, 23.52], [4.62, 4.54, 18.461], [2.498, 2.734, 16.605], [9.896, 8.267, 23.95], [8.144, 8.582, 22.137], [4.646, 8.581, 22.132], [6.302, 9.942, 20.391], [8.534, 2.305, 18.922], [4.642, 1.866, 23.523], [2.578, 5.812, 15.985], [4.554, 6.133, 19.707], [1.439, 0.43, 14.676], [8.414, 0.398, 15.791], [1.068, 3.263, 14.318], [1.138, 1.867, 23.522], [4.516, 7.356, 17.811], [1.138, 3.334, 22.13], [1.14, 7.117, 23.517], [2.976, 9.903, 20.357], [6.317, 7.202, 19.549], [1.108, 1.068, 16.696], [6.397, 0.576, 23.895], [4.641, 3.328, 22.128], [2.89, 5.824, 23.882], [9.894, 9.704, 22.424], [8.136, 5.86, 21.94], [2.889, 4.447, 22.418], [8.138, 3.333, 22.132], [1.132, 5.857, 21.937], [7.626, 1.491, 14.261], [2.893, 4.694, 20.348], [5.092, 9.985, 18.026], [9.657, 8.682, 18.462], [2.773, 7.082, 19.49], [2.891, 8.264, 23.948], [9.802, 2.017, 15.781], [4.646, 0.572, 19.818], [9.822, 4.736, 20.136], [6.392, 5.824, 23.896], [7.939, 4.704, 18.19], [6.391, 8.266, 23.954], [2.594, 7.37, 17.196], [6.396, 9.7, 22.426], [8.149, 0.609, 21.942], [1.428, 0.6, 19.804], [8.034, 6.1, 19.717], [6.39, 4.451, 22.423], [10.098, 4.427, 16.333], [9.888, 3.018, 23.95], [2.891, 0.575, 23.891], [8.142, 7.114, 23.524], [2.89, 3.016, 23.948], [9.746, 7.327, 20.068], [9.96, 10.165, 20.071], [1.143, 8.584, 22.126], [9.887, 5.826, 23.892], [2.894, 9.7, 22.423], [6.279, 1.902, 20.047], [1.781, 1.544, 12.944], [6.668, 9.753, 15.992], [5.969, 0.614, 12.567], [9.407, 9.552, 14.61], [7.877, 9.799, 18.328], [9.848, 3.759, 18.249], [1.269, 4.735, 18.412], [2.967, 4.098, 15.143], [0.802, 8.976, 14.194], [2.937, 1.957, 20.044], [3.387, 2.836, 13.311], [9.678, 4.165, 11.075], [5.22, 0.814, 16.471], [6.933, 1.762, 16.951], [6.234, 6.887, 15.955], [4.603, 2.017, 18.161], [4.714, 8.828, 12.179], [6.441, 3.325, 18.656], [2.138, 8.676, 15.8], [8.26, 7.348, 17.931], [6.455, 4.687, 20.292], [8.836, 5.512, 12.214], [6.161, 5.363, 14.683]]}, "structure_after_r2SCAN": {"cell_angstrom": [10.5, 10.5, 29.0], "elements": "O O Si O O O O Si Si O O Si O O O Si O O Si Si Si O O Si O O O Si O O Si Si O O O O O Si Si O O O Si Si O O Si O O Si O O O O O O O O O Si O Si Si O O O O Si Si O O Si O Hf O Hf O Hf Hf O O Hf Hf O O O O Hf O O O O O O O Hf O Hf O Hf O Hf O O Hf O O Hf O O O Hf O Hf O O O O O Hf O O O Hf O O O O Hf Hf O Hf Hf Hf O O O Hf O O O O O Hf O Zr O O O O Zr O Zr Po O O O Po O O O O Zr O O O Po Po", "tags": "011101000101001110010010000011001100010010101110111010100001101011110111112211121121222211222112111112122111222222221111121112121221121222211222111111111111111111111111", "positions_angstrom": [[2.293, 9.936, 7.022], [7.658, 0.133, 9.907], [5.791, 7.904, 11.815], [2.567, 5.744, 10.476], [10.026, 10.475, 7.227], [7.484, 5.66, 10.373], [7.614, 9.796, 5.918], [3.198, 8.731, 6.428], [0.568, 2.601, 8.495], [3.172, 0.672, 12.06], [9.346, 1.275, 5.13], [4.601, 10.547, 11.753], [1.461, 1.271, 8.503], [9.196, 4.045, 5.262], [4.098, 5.275, 13.185], [6.735, 6.734, 9.442], [7.92, 2.28, 11.5], [6.15, 9.936, 8.074], [1.002, 10.329, 7.922], [9.771, 3.827, 14.773], [3.392, 6.002, 7.304], [3.493, 7.612, 7.581], [6.244, 6.781, 12.881], [0.441, 7.893, 5.628], [5.853, 1.203, 6.112], [0.282, 7.858, 7.269], [1.754, 5.787, 7.37], [6.083, 5.442, 6.57], [5.837, 3.407, 12.643], [4.95, 0.221, 10.178], [0.398, 6.431, 8.079], [9.341, 2.633, 6.051], [7.75, 8.008, 9.202], [3.913, 3.672, 10.784], [2.081, 8.043, 5.356], [0.166, 2.857, 6.953], [4.703, 9.292, 5.946], [2.988, 4.404, 9.646], [6.062, 10.117, 6.458], [10.09, 9.16, 5.046], [0.415, 6.064, 12.245], [6.029, 2.026, 8.573], [1.268, 6.544, 10.965], [9.2, 10.286, 5.822], [0.976, 9.526, 9.319], [1.595, 3.668, 9.219], [0.637, 9.28, 10.85], [9.614, 5.577, 7.484], [9.56, 8.893, 10.881], [4.291, 3.857, 12.371], [9.687, 2.371, 9.328], [6.267, 6.156, 8.012], [9.845, 10.578, 16.768], [4.55, 5.86, 6.103], [0.752, 10.285, 12.121], [10.116, 6.56, 5.116], [7.469, 5.895, 5.796], [5.995, 3.833, 6.573], [8.076, 2.392, 7.031], [6.207, 0.534, 9.238], [7.176, 8.751, 11.654], [9.087, 5.544, 5.907], [8.051, 9.116, 10.352], [3.85, 4.76, 8.274], [1.631, 8.078, 11.298], [8.7, 4.302, 13.605], [5.463, 7.279, 10.334], [9.348, 2.731, 10.875], [6.465, 2.39, 7.056], [0.107, 2.204, 11.708], [0.286, 6.562, 9.651], [6.828, 2.064, 12.705], [4.584, 4.332, 15.578], [7.567, 1.014, 19.49], [4.268, 0.998, 21.592], [7.76, 2.26, 23.171], [0.378, 7.842, 17.684], [0.655, 6.517, 19.474], [2.517, 3.792, 18.384], [6.006, 3.411, 23.6], [1.809, 10.923, 17.693], [6.005, 8.575, 17.241], [9.506, 4.846, 22.068], [0.375, 2.524, 18.232], [4.267, 6.248, 21.586], [9.513, 0.97, 23.545], [0.756, 1.004, 21.587], [4.262, 7.508, 23.168], [4.24, 4.918, 18.172], [2.18, 3.115, 16.335], [9.515, 8.661, 23.598], [7.763, 8.976, 21.785], [4.265, 8.975, 21.779], [5.955, 10.32, 20.004], [8.166, 2.683, 18.582], [4.261, 2.26, 23.171], [2.255, 6.174, 15.706], [4.207, 6.523, 19.39], [1.06, 0.735, 14.472], [8.068, 0.711, 15.756], [0.76, 3.555, 14.114], [0.757, 2.261, 23.17], [4.181, 7.714, 17.483], [0.757, 3.728, 21.778], [0.759, 7.511, 23.165], [2.604, 10.279, 20.015], [5.96, 7.592, 19.228], [0.802, 1.486, 16.432], [6.016, 0.97, 23.542], [4.26, 3.722, 21.776], [2.509, 6.218, 23.53], [9.513, 10.098, 22.071], [7.756, 6.254, 21.588], [2.508, 4.841, 22.066], [7.757, 3.727, 21.78], [0.751, 6.251, 21.585], [7.469, 1.796, 14.127], [2.483, 5.104, 20.003], [4.719, 10.353, 17.692], [9.324, 9.035, 18.172], [2.406, 7.46, 19.134], [2.51, 8.658, 23.596], [9.463, 2.442, 15.692], [4.262, 0.946, 19.467], [9.432, 5.099, 19.762], [6.01, 6.218, 23.544], [7.549, 5.081, 17.809], [6.01, 8.66, 23.601], [2.259, 7.732, 16.914], [6.016, 10.094, 22.074], [7.768, 1.003, 21.589], [1.062, 0.989, 19.488], [7.667, 6.462, 19.376], [6.008, 4.845, 22.07], [9.719, 4.897, 15.968], [9.508, 3.412, 23.598], [2.51, 0.969, 23.538], [7.762, 7.508, 23.172], [2.509, 3.41, 23.596], [9.388, 7.684, 19.748], [9.575, 10.53, 19.742], [0.762, 8.978, 21.774], [9.506, 6.22, 23.54], [2.513, 10.094, 22.071], [5.911, 2.284, 19.703], [1.612, 1.711, 12.784], [6.253, 10.125, 15.658], [5.801, 0.84, 12.484], [8.997, 9.872, 14.466], [7.592, 10.297, 17.84], [9.467, 4.126, 17.869], [0.886, 5.083, 18.061], [2.652, 4.466, 14.886], [0.365, 9.274, 14.091], [2.563, 2.341, 19.759], [3.178, 3.012, 13.233], [9.523, 4.33, 10.866], [4.852, 1.182, 16.155], [6.532, 2.16, 16.659], [5.95, 7.218, 15.671], [4.222, 2.384, 17.845], [4.641, 8.975, 12.213], [6.045, 3.699, 18.308], [1.844, 9.026, 15.502], [7.89, 7.767, 17.628], [6.09, 5.081, 19.942], [8.81, 5.724, 12.031], [5.943, 5.573, 14.596]]}, "run_times": ["melt and quench of 2 cells with the learned potential PET-MAD, 64 runs (168 atoms): 2,238 to 5,325 s each on 4 vCPUs (AMD EPYC, Intel Xeon).", "r²SCAN relaxation, 127 runs (168 atoms): 553 to 5,381 s each on 16 vCPUs (AMD EPYC, Intel Xeon).", "HSE06 single point, 4 runs (168 atoms): 785 to 1,457 s each on 16 vCPUs (AMD EPYC, Intel Xeon)."]}